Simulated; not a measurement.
{"formula": "Tl2HgSiSe4", "space_group": "I-42m", "property": "band gap", "method": {"name": "HSE06, without phonons or spin–orbit coupling, but for the values that name the coupling", "program": "dft", "known_error": "In our tests on 56 compounds of Tl, Pb or Bi, HSE06 without spin–orbit coupling missed the measured gap by 0.5 eV on average, and was usually too wide."}, "notes": ["The change that spin–orbit coupling makes to the gap is from HSE06 made self-consistent with it.", "In our tests on 16 gaps under 4 eV, HSE06 with the coupling was 0.2 eV narrower than measured on average, and it can be 1 eV narrower in an ionic crystal.", "Coordinates of k are in the reciprocal axes of the conventional cell."], "structure": {"cell": {"a": 7.969, "c": 6.744}, "sites": [["Tl", "4c", 0, 0.5, 0], ["Hg", "2a", 0, 0, 0], ["Si", "2b", 0, 0, 0.5], ["Se", "8i", 0.1627, 0.1627, 0.294]], "relaxed_in": "r²SCAN+rVV10", "starting_structure": "a calculated one from the Materials Project"}, "values": {"band_gap_eV": 1.32, "gap_type": "direct", "valence_top_at": "zone-boundary point k = (1, 0, 0)", "conduction_bottom_at": "zone-boundary point k = (1, 0, 0)", "least_direct_gap_eV": 1.32, "band_gap_with_spin_orbit_eV": 1.1, "least_direct_gap_with_spin_orbit_eV": 1.1}, "ground_state": {"method": "r²SCAN+rVV10", "program": "dft", "energy_above_hull_meV_per_atom": 0, "band_gap_eV": 1.11, "band_gap_with_spin_orbit_eV": 0.89, "magnetic_order": "none"}, "run_times": {"this_property": ["HSE06 single point with band energies, 2 runs (8 atoms): 13 s (3×3×3 k-mesh, bands at 1 k-point) and 23 s (4×4×4 k-mesh, bands at 2 k-points) on 16 vCPUs (AMD EPYC).", "HSE06+SOC single point with band energies (8 atoms, 3×3×3 k-mesh, bands at 1 k-point): 78 s on 16 vCPUs (AMD EPYC).", "Together these used 30 vCPU-minutes."]}}